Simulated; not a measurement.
{"formula": "Sr3Rh4Sn4", "space_group": "I-43m", "property": "Mössbauer parameters", "of": {"nucleus": "119Sn"}, "method": {"name": "r²SCAN", "program": "dft", "known_error": "In our tests its isomer shifts missed 27 measured ones by 0.12 mm/s on average, and its splittings were typically a quarter off, and too large for tin(II)."}, "notes": ["The parameters are for atoms at rest. Velocities are for the γ ray of 23.87 keV. The splitting has the sign of eQVzz, for the excited level's tabulated quadrupole moment Q of −132 mb (Stone, IAEA, INDC(NDS)-0833, 2021).", "The isomer shift is against CaSnO₃ or SnO₂, from the density at the nucleus by a straight line that is fitted to the measured shifts of 27 sites. How well it ranks similar crystals hasn't been tested.", "Spin–orbit coupling is left out, which can move the gradients at and beside Sn. In our tests it moved some heavy elements' by next to nothing, and Bi's in Bi₂Se₃ by over half."], "values": {"sites": {"Sn": {"isomer_shift_mm_per_s": 1.82, "quadrupole_splitting_mm_per_s": 1.42, "Vzz_1e21_V_per_m2": -17.1, "asymmetry": 0, "Vzz_axis": "along ⟨111⟩ (towards a neighbouring Rh)"}}}, "structure": {"cell": {"a": 8.111}, "sites": [["Sr", "6b", 0, 0.5, 0.5], ["Rh", "8c", 0.1267, 0.1267, 0.1267], ["Sn", "8c", 0.3097, 0.3097, 0.3097]], "relaxed_in": "r²SCAN", "starting_structure": "a calculated one, made by putting other elements into a structure from the Materials Project or the Crystallography Open Database and relaxing it with the learned potential PET-OMat"}, "ground_state": {"method": "r²SCAN", "program": "dft", "energy_above_hull_meV_per_atom": 0, "magnetic_order": "none"}, "notes_on_the_results": {"notes": ["By Löwdin's projections, Sn's valence shell holds 1.33 s and 2.78 p electrons, of which the p orbital along the axis of Vzz holds 0.96 electrons, and the two across it 0.91 each on average. These counts move charge from anions to cations, so they compare only between sites with like neighbours, and to about 0.03 electron. In our tests an imbalance of under 0.2 electron followed the gradient poorly. In a few test crystals an s electron was worth about +3.6 mm/s of shift, and a p electron −0.4."]}, "run_times": {"this_property": ["r²SCAN single point with electric field gradients, 2 runs (11 atoms): 16 s (7×7×7 k-mesh) and 22 s (9×9×9 k-mesh) on 4 vCPUs (AMD EPYC).", "r²SCAN single point (11 atoms, 7×7×7 k-mesh): 24 s on 4 vCPUs (AMD EPYC).", "Together these used 4.1 vCPU-minutes."]}}